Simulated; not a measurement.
{"material": "amorphous SiO₂/largely crystalline HfO₂ with an oxide layer of 50% Ho and 50% W", "family": "dipole layers between amorphous silica and largely crystalline hafnia", "design": {"dopant": "W", "codopant": "Ho", "share": 50}, "added_cations_1e14_per_cm2": {"Ho": 3.63, "W": 3.63}, "method": "Learned potentials made this structure. NEP89 quenched the two films, and PET-MAD relaxed them, and then, with every mass set to 25 u, melted the middle of the stack at 5000 K, held it at 3200 K for 4.5 ps, cooled it to 1400 K in 9 ps and then to 100 K, and relaxed it. r²SCAN in our DFT code at 500 eV (PAW, Γ point, dipole correction) then relaxed it for up to 12 steps, towards 0.12 eV/Å. Atoms tagged 0 stayed where the potentials put them, and those tagged 2 moved as one body. The undoped stacks' and crystalline oxides' values were calculated beforehand in our DFT code, with the same PAW files. A threshold shift is the vacuum step of a blank, which is the same stack with a layer of HfO₂, less this stack's. The learned potential is poor for open 4f shells, so it melted Y in place of Ho, and only the DFT relaxation tells the two apart. There Ho is trivalent, with its 4f electrons held in the core, so their levels are left out of the gap.", "check_against_measurements": "This method missed its check: for six elements, differences between mean shifts were 0.32 V off, where 0.25 was allowed and predicting no change gives 0.44. That supports a large change's direction, and not its size. The other quantities are unchecked. No measured shift was compared for Ho. No measured shift was compared for W.", "limits": "There is no silicon channel, gate metal or fixed charge, and the layer was put at the interface by hand. The potentials have no explicit long-range electrostatics. PET-MAD's energies favour large dipoles more than r²SCAN's do, so it probably exaggerates differences between layers. The slab's free faces can set its gap. The melt's height is fixed by an assumed volume for each oxide, which the added thickness mostly repeats.", "note": "This is one small glass. Its step scatters from glass to glass by 0.6 to 1.2 V, depending on the layer, so only the mean of many is a prediction. A state's shares are as our DFT code divides it among the atoms, and another division would give other shares.", "caution": "Some of these results are doubtful; see the notes after them.", "zero_of_the_shifts": "The blank only adds HfO₂ to HfO₂, which should shift nothing, yet its vacuum step lies 0.26 ± 0.05 V from that of the stack with no layer, for an unknown cause. So the zero of these shifts is unsure by about that much, and those from the blank were mostly more negative than the measured ones. This layer's mean shift is negative from the blank and positive from the stack with no layer, so the calculation doesn't show which way it moves a threshold.", "threshold_shift_of_all_cells_V": {"mean": -0.226, "standard_error": 0.082, "cells": 126, "mean_from_the_stack_with_no_layer": 0.037}, "r2SCAN": {"vacuum_step_hafnia_less_silica_eV": -0.516, "slab_gap_eV": 3.062, "highest_filled_state_shares": {"Si": 0.0, "O": 0.95, "Hf": 0.05, "Ho": 0.0, "W": 0.0}, "lowest_empty_state_shares": {"Si": 0.01, "O": 0.38, "Hf": 0.07, "Ho": 0.0, "W": 0.54}, "threshold_shift_V": -1.268, "largest_force_left_eV_per_angstrom": 0.12, "dopants": {"Ho": {"effective_coordination_number": 5.11, "oxygen_bond_angstrom": 2.219, "share_of_its_oxygens_on_Si": 0.65, "share_of_its_oxygens_on_Hf": 0.3}, "W": {"effective_coordination_number": 5.01, "oxygen_bond_angstrom": 1.869, "share_of_its_oxygens_on_Si": 0.18, "share_of_its_oxygens_on_Hf": 0.64}}, "Si_O_Si_bridges": 39, "oxygens_on_one_Si": 18, "O_O_bonds": 0}, "structure_from_the_learned_potentials": {"cell_angstrom": [10.5, 10.5, 30.0], "elements": "Si Si Si O O Si O Si O O O O O Si O Si O Si O O O Si O O Si O O O O O Si Si Si O Si Si O Si O O O O Si O Si O O O O O Si Si O O O Si Si O O O Si O O Si O O O O O O O O O O Hf O Hf Hf Hf O O Hf O O O O O O Hf Hf O Hf Hf O O Hf Hf O O Hf Hf Hf O O O Hf O Hf O Hf Hf O O O O O Hf O O Hf O O O O O O O O O O Hf O O O O O Hf O O Hf O O O Hf O O O O O Ho O O O W W O O O O O O Ho O O Ho W O W Ho O", "tags": "01111111100001010101110111110010001100111110011111000000000100001001011121112222112112211221212212122121211122121112112211112121121122212122222111111111111111111111111111", "positions_angstrom": [[6.223, 4.49, 6.743], [5.91, 4.328, 9.754], [8.191, 2.642, 10.72], [3.857, 6.584, 11.495], [1.113, 7.239, 10.994], [0.967, 5.634, 11.132], [0.836, 5.038, 9.621], [0.164, 10.098, 15.802], [2.194, 4.714, 11.713], [4.187, 0.811, 6.093], [7.568, 8.087, 6.194], [6.368, 3.982, 8.271], [7.666, 4.291, 5.995], [7.998, 5.574, 15.462], [9.73, 7.758, 7.676], [4.062, 0.691, 12.216], [4.166, 2.169, 8.287], [5.252, 1.358, 14.963], [9.373, 4.705, 7.93], [8.229, 2.5, 12.312], [2.529, 0.619, 12.686], [0.926, 0.334, 12.763], [4.89, 8.663, 6.548], [0.259, 3.48, 15.201], [7.271, 8.797, 11.858], [6.648, 5.702, 10.152], [8.136, 7.762, 10.867], [7.15, 10.237, 11.095], [3.679, 10.112, 8.386], [10.27, 10.38, 7.403], [7.471, 0.102, 9.53], [9.988, 9.17, 8.417], [6.169, 7.696, 7.003], [6.127, 0.39, 8.568], [6.767, 7.272, 10.094], [3.786, 4.965, 11.573], [9.416, 6.224, 5.646], [9.2, 7.764, 6.141], [9.481, 3.524, 10.26], [4.675, 4.491, 12.767], [6.598, 6.411, 15.484], [0.34, 10.045, 14.133], [1.49, 8.776, 10.58], [8.571, 9.499, 9.094], [10.389, 3.931, 8.942], [5.871, 8.014, 11.29], [8.265, 1.491, 9.611], [6.644, 3.232, 10.687], [10.369, 5.548, 12.324], [7.638, 8.695, 13.388], [9.216, 4.729, 6.3], [3.746, 9.859, 6.766], [6.428, 7.874, 8.627], [5.076, 3.48, 6.138], [2.205, 9.547, 6.226], [0.645, 10.102, 6.07], [0.906, 2.618, 6.4], [0.977, 9.071, 9.037], [0.717, 1.18, 5.598], [4.349, 4.418, 10.12], [3.995, 2.358, 6.667], [5.842, 6.102, 6.705], [2.51, 2.918, 6.275], [4.596, 0.791, 9.049], [4.363, 1.058, 10.644], [0.59, 2.769, 8.02], [10.373, 3.712, 5.724], [3.039, 8.989, 10.901], [10.183, 8.895, 5.375], [8.367, 5.301, 17.061], [4.846, 1.657, 13.29], [4.978, 7.734, 13.964], [9.987, 4.469, 22.803], [8.42, 8.538, 21.069], [6.542, 8.648, 15.202], [0.864, 5.769, 17.302], [1.238, 0.334, 23.096], [6.487, 8.243, 24.193], [2.983, 2.996, 24.195], [6.487, 9.717, 22.804], [1.12, 5.814, 20.942], [6.744, 7.666, 20.583], [6.486, 1.744, 22.61], [2.889, 5.156, 19.293], [3.182, 0.291, 18.658], [4.735, 1.7, 24.568], [1.236, 1.705, 24.568], [4.569, 2.941, 20.981], [6.455, 1.683, 20.456], [9.986, 2.998, 24.195], [2.988, 9.719, 22.81], [10.142, 1.736, 20.494], [6.483, 2.995, 24.195], [1.607, 5.825, 14.766], [1.237, 6.953, 24.569], [9.99, 8.247, 24.197], [9.61, 7.203, 17.188], [2.987, 1.747, 22.61], [8.094, 5.893, 20.956], [4.736, 0.333, 23.095], [4.734, 5.581, 23.088], [0.809, 4.556, 19.24], [6.49, 6.993, 22.606], [1.242, 0.528, 20.993], [8.232, 1.7, 24.566], [2.983, 1.522, 20.454], [1.262, 0.55, 16.437], [2.961, 7.069, 20.383], [8.237, 6.95, 24.562], [1.236, 5.586, 23.092], [10.086, 7.545, 20.568], [1.232, 4.147, 24.622], [9.428, 8.604, 18.682], [1.406, 8.28, 20.312], [0.304, 8.476, 16.062], [4.735, 4.141, 24.616], [7.972, 4.956, 19.181], [9.485, 3.553, 19.638], [9.992, 1.749, 22.612], [2.987, 8.245, 24.195], [8.083, 4.447, 14.327], [3.586, 2.712, 18.81], [3.96, 1.139, 15.878], [8.232, 1.026, 21.019], [8.235, 4.142, 24.618], [4.829, 0.469, 20.78], [9.989, 9.719, 22.808], [1.389, 2.927, 20.358], [9.789, 6.152, 19.055], [6.486, 4.466, 22.803], [2.641, 1.756, 17.174], [7.964, 8.512, 16.712], [4.738, 6.948, 24.562], [2.985, 6.996, 22.608], [9.997, 6.999, 22.609], [6.748, 9.25, 19.102], [8.235, 5.581, 23.091], [7.174, 1.007, 18.45], [2.983, 4.469, 22.807], [8.236, 0.331, 23.095], [4.739, 9.39, 24.62], [8.235, 9.391, 24.621], [1.239, 9.395, 24.625], [4.645, 9.331, 18.742], [4.72, 8.305, 20.561], [4.773, 9.799, 12.586], [5.242, 4.534, 18.013], [6.696, 6.563, 18.858], [4.744, 5.625, 20.868], [0.351, 7.427, 13.848], [9.202, 0.107, 16.424], [6.168, 0.036, 14.98], [3.041, 3.736, 16.054], [4.509, 4.216, 19.615], [8.345, 10.134, 18.076], [0.58, 9.685, 11.621], [5.256, 8.7, 16.848], [2.413, 8.129, 13.378], [9.256, 6.598, 15.156], [6.606, 3.591, 19.825], [0.253, 1.735, 12.607], [9.928, 3.567, 13.215], [9.679, 0.538, 18.926], [6.074, 2.684, 15.236], [5.149, 6.526, 17.201], [3.96, 8.104, 12.531], [3.622, 7.586, 18.481], [1.443, 4.522, 16.015], [6.387, 3.423, 13.298], [1.192, 3.264, 17.663]]}, "structure_after_r2SCAN": {"cell_angstrom": [10.5, 10.5, 30.0], "elements": "Si Si Si O O Si O Si O O O O O Si O Si O Si O O O Si O O Si O O O O O Si Si Si O Si Si O Si O O O O Si O Si O O O O O Si Si O O O Si Si O O O Si O O Si O O O O O O O O O O Hf O Hf Hf Hf O O Hf O O O O O O Hf Hf O Hf Hf O O Hf Hf O O Hf Hf Hf O O O Hf O Hf O Hf Hf O O O O O Hf O O Hf O O O O O O O O O O Hf O O O O O Hf O O Hf O O O Hf O O O O O Ho O O O W W O O O O O O Ho O O Ho W O W Ho O", "tags": "01111111100001010101110111110010001100111110011111000000000100001001011121112222112112211221212212122121211122121112112211112121121122212122222111111111111111111111111111", "positions_angstrom": [[6.223, 4.49, 6.743], [5.934, 4.308, 9.761], [8.223, 2.609, 10.705], [3.955, 6.538, 11.475], [1.229, 7.235, 10.975], [1.032, 5.634, 11.054], [0.87, 5.046, 9.551], [0.394, 10.036, 15.61], [2.228, 4.693, 11.653], [4.187, 0.811, 6.093], [7.568, 8.087, 6.194], [6.368, 3.982, 8.271], [7.666, 4.291, 5.995], [8.244, 5.52, 15.276], [9.73, 7.758, 7.676], [4.198, 0.697, 12.198], [4.166, 2.169, 8.287], [5.598, 1.229, 14.811], [9.373, 4.705, 7.93], [8.294, 2.426, 12.285], [2.67, 0.687, 12.674], [1.066, 0.39, 12.618], [4.89, 8.663, 6.548], [0.505, 3.314, 14.91], [7.428, 8.758, 11.785], [6.673, 5.68, 10.149], [8.234, 7.715, 10.754], [7.23, 10.223, 11.084], [3.679, 10.112, 8.386], [10.27, 10.38, 7.403], [7.478, 0.111, 9.513], [9.988, 9.17, 8.417], [6.169, 7.696, 7.003], [6.127, 0.39, 8.568], [6.826, 7.242, 10.06], [3.829, 4.924, 11.572], [9.416, 6.224, 5.646], [9.2, 7.764, 6.141], [9.502, 3.526, 10.263], [4.695, 4.41, 12.767], [6.82, 6.303, 15.363], [0.473, 10.128, 13.967], [1.619, 8.763, 10.521], [8.571, 9.499, 9.094], [10.389, 3.931, 8.942], [5.988, 8.001, 11.275], [8.274, 1.503, 9.552], [6.69, 3.226, 10.692], [10.392, 5.559, 12.191], [7.907, 8.581, 13.272], [9.216, 4.729, 6.3], [3.746, 9.859, 6.766], [6.428, 7.874, 8.627], [5.076, 3.48, 6.138], [2.205, 9.547, 6.226], [0.645, 10.102, 6.07], [0.906, 2.618, 6.4], [0.977, 9.071, 9.037], [0.717, 1.18, 5.598], [4.377, 4.374, 10.115], [3.995, 2.358, 6.667], [5.842, 6.102, 6.705], [2.51, 2.918, 6.275], [4.596, 0.791, 9.049], [4.427, 1.072, 10.628], [0.59, 2.769, 8.02], [10.373, 3.712, 5.724], [3.173, 8.942, 10.821], [10.183, 8.895, 5.375], [8.713, 5.171, 16.813], [5.119, 1.613, 13.188], [5.17, 7.674, 13.878], [10.322, 4.189, 22.505], [8.742, 8.292, 20.843], [6.813, 8.524, 15.096], [1.194, 5.64, 17.009], [1.573, 0.054, 22.798], [6.822, 7.962, 23.895], [3.318, 2.716, 23.897], [6.822, 9.436, 22.506], [1.484, 5.55, 20.634], [7.065, 7.44, 20.33], [6.822, 1.464, 22.312], [3.283, 4.984, 18.926], [3.47, 0.141, 18.386], [5.07, 1.419, 24.27], [1.572, 1.424, 24.27], [4.904, 2.71, 20.684], [6.785, 1.45, 20.168], [10.322, 2.718, 23.898], [3.323, 9.439, 22.512], [10.468, 1.546, 20.204], [6.819, 2.715, 23.897], [1.696, 5.734, 14.453], [1.572, 6.672, 24.271], [10.325, 7.967, 23.899], [9.978, 7.056, 16.962], [3.322, 1.466, 22.312], [8.42, 5.648, 20.662], [5.072, 0.052, 22.797], [5.07, 5.301, 22.791], [1.136, 4.384, 18.92], [6.825, 6.713, 22.308], [1.566, 0.333, 20.696], [8.568, 1.42, 24.269], [3.286, 1.323, 20.151], [1.522, 0.44, 16.255], [3.282, 6.838, 20.123], [8.573, 6.67, 24.264], [1.571, 5.306, 22.795], [10.403, 7.328, 20.312], [1.568, 3.866, 24.324], [9.772, 8.42, 18.455], [1.734, 8.053, 20.138], [0.566, 8.406, 15.796], [5.07, 3.861, 24.318], [8.274, 4.75, 18.885], [9.829, 3.358, 19.304], [10.328, 1.469, 22.314], [3.323, 7.965, 23.897], [8.273, 4.418, 14.123], [3.944, 2.535, 18.486], [4.271, 0.94, 15.647], [8.563, 0.804, 20.726], [8.57, 3.862, 24.32], [5.15, 0.217, 20.431], [10.324, 9.439, 22.511], [1.734, 2.714, 19.98], [10.114, 5.952, 18.791], [6.821, 4.186, 22.505], [2.954, 1.606, 16.893], [8.267, 8.398, 16.554], [5.073, 6.668, 24.264], [3.321, 6.716, 22.31], [10.333, 6.718, 22.311], [7.081, 9.076, 18.926], [8.571, 5.301, 22.793], [7.444, 0.815, 18.17], [3.319, 4.189, 22.509], [8.572, 0.051, 22.798], [5.074, 9.109, 24.322], [8.57, 9.111, 24.323], [1.574, 9.115, 24.327], [4.954, 9.199, 18.591], [5.044, 8.07, 20.344], [4.853, 9.782, 12.555], [5.679, 4.349, 17.743], [6.99, 6.386, 18.59], [5.076, 5.384, 20.579], [0.485, 7.418, 13.62], [9.434, 0.01, 16.203], [6.523, -0.078, 14.804], [3.314, 3.62, 15.598], [4.872, 3.983, 19.309], [8.634, 9.949, 17.858], [0.742, 9.675, 11.556], [5.571, 8.566, 16.706], [2.57, 8.134, 13.359], [9.448, 6.582, 14.939], [6.947, 3.36, 19.573], [0.392, 1.758, 12.264], [10.05, 3.536, 13.013], [10.0, 0.353, 18.655], [6.372, 2.571, 15.136], [5.357, 6.376, 17.051], [4.1, 8.074, 12.497], [3.884, 7.493, 18.261], [1.711, 4.385, 15.668], [6.504, 3.45, 13.251], [1.559, 3.159, 17.314]]}, "notes_on_the_results": {"known_limit": "Where our DFT code holds a lanthanide's 4f shell in the core, it uses pslibrary's PAW files with an added f projector. That projector was set by agreement with VASP, so a repeat in VASP isn't wholly independent. "}, "run_times": ["melt and quench of 2 cells with the learned potential PET-MAD, 64 runs (170 atoms): 2,266 to 6,085 s each on 4 vCPUs (AMD EPYC, Intel Xeon).", "r²SCAN relaxation in our DFT code, 127 runs (170 atoms): 151 to 2,371 s each on 16 vCPUs (AMD EPYC, Intel Xeon).", "HSE06 single point in our DFT code, 4 runs (170 atoms): 523 to 592 s each on 16 vCPUs (AMD EPYC)."]}